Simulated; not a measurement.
{"material": "Ti₃Ga on 4H-SiC(000-1)", "family": "contacts to silicon carbide", "design": {"semiconductor": "4H-SiC", "face": "(000-1)", "contact": "Ti3Ga"}, "name": "Ti₃Ga on 4H-SiC(000-1)", "semiconductor": "4H-SiC", "semiconductor_face": "(000-1)", "contact": "Ti3Ga", "contact_structure": "relaxed from COD 1523233", "contact_space_group": "P6_3/mmc", "spin": "none, so any magnetic order is left out", "terminating_element": null, "segregated_element": null, "method": "Periodic cells of alternating semiconductor and contact, each with two interfaces and its own orientation of the contact, which takes the strain. The learned potential PET-MAD chose each cell's endings and arrangement. Our DFT code then relaxed all but the semiconductor's middle in r²SCAN (PAW, 480 eV). A barrier joins r²SCAN's Fermi level to the bulk's HSE06 band edges through the electrostatic potential in that middle, with spin–orbit coupling in the valence edge. It is the named face's, and the interface energy is the mean of that face's and the opposite one's. The interface energy is against the bulk semiconductor and the strained contact, whose strain energy is the learned potential's, at the chemical potentials given, which are in the middle of any range that is left free, and against the pure element for any added atoms. That with no reservoir has each cell at the potentials that favour it least, of those that the two crystals allow. A relaxation has settled once its forces are under 0.12 eV/Å and the next step promises under 0.03 eV, or once they are under 0.35 eV/Å and two steps have gained under 0.03 eV.", "check_against_measurements": {"summary": "This method failed its comparison with measurements on such contacts. Against 8 published barriers of cleanly laid or reacted contacts on bare 6H-SiC, it was 0.39 eV off (root mean square), and 0.18 eV too high on average. Seven more, on oxygen-covered 3C-SiC, were 0.71 eV too low. Over all 15, the difference between two contacts was 0.51 eV off, which is worse than the 0.41 eV of predicting none, and had the right sign in only 12 of 23 pairs that differ by 0.2 eV or more. Most compounds, and interface energies, are unchecked. The calculated gaps are 0.11 to 0.14 eV under the measured ones in Hara's thesis (Kyoto University). So these values are this method's, and aren't known to be a real contact's.", "properties": {}}, "notes": ["on this polar face the barrier is rough, as the potential's slope in the semiconductor's middle is followed in a straight line to the face", "every interface is clean and at 0 K; the search lets the outer 3 to 4 Å of each crystal mix, which for a reactive metal can take up most or all of the contact, as that may be only 11 Å thick", "the search is short and can miss the lowest arrangement, and the barriers have no image lowering or band bending", "the k-mesh is shifted to leave out the zone's centre, so states at a band's very edge aren't sampled; a negative barrier means that the Fermi level lies in the band, and its size is rough", "VASP supplied the band edges' small steps from the k-mesh to the true extrema, and the spin–orbit shift", "the search could add or remove outer atoms, so the element that meets the contact needn't be the one that usually ends this face"], "caution": "Some of these results are doubtful; see the notes after them.", "electron_barrier_eV": 0.67, "hole_barrier_eV": 2.47, "hse06_band_gap_eV": 3.14, "interface_energy_J_per_m2": 0.28, "interface_energy_with_no_reservoir_J_per_m2": 0.63, "values_are": "means over the cells", "cells_without_a_result": 0, "barrier_standard_error_eV": 0.19, "barrier_standard_error_is": "from the 0.27 eV by which such a contact's cells usually scatter", "chemical_potentials_against_the_elements_eV": {"Si": -0.36, "C": -0.36, "Ti": -0.24, "Ga": -0.72}, "cells": [{"contact_face": "(10-10)", "contact_strains_percent": [-0.1, -6.3], "area_angstrom2": 49.2, "formula": "C55Ga8Si54Ti28", "electron_barrier_eV": 0.7, "hole_barrier_eV": 2.43, "interface_energy_J_per_m2": 0.72, "rough_electron_barrier_at_the_opposite_face_eV": 1.05, "k_mesh": [6, 4, 1], "largest_force_eV_per_angstrom": 0.251, "relaxation_settled": true, "thickest_mixed_layer_angstrom": 1.4, "contact_atoms": 36, "contact_atoms_over_3.6_angstrom_from_the_semiconductors": 18, "structure_from_the_learned_potential": {"lattice_angstrom": [[4.614, 2.664, 0.0], [-4.614, 7.991, 0.0], [-0.109, -1.621, 34.775]], "species": ["Ti", "Ti", "Ga", "Ga", "C", "Ti", "Ti", "Ti", "Ti", "Ti", "Ti", "Si", "Si", "Si", "Si", "Si", "Si", "C", "C", "C", "C", "C", "C", "Si", "Si", "Si", "Si", "Si", "Si", "C", "C", "C", "C", "C", "C", "Si", "Si", "Si", "Si", "Si", "Si", "C", "C", "C", "C", "C", "C", "Si", "Si", "Si", "Si", "Si", "Si", "C", "C", "C", "C", "C", "C", "Si", "Si", "Si", "Si", "Si", "Si", "C", "C", "C", "C", "C", "C", "Si", "Si", "Si", "Si", "Si", "Si", "C", "C", "C", "C", "C", "C", "Si", "Si", "Si", "Si", "Si", "Si", "C", "C", "C", "C", "C", "C", "Si", "Si", "Si", "Si", "Si", "Si", "C", "C", "C", "C", "C", "C", "Si", "Si", "Si", "Si", "Si", "Si", "C", "C", "C", "C", "C", "C", "Ti", "Ti", "Ti", "Ti", "Ti", "Ti", "Ga", "Ga", "Ti", "Ti", "Ti", "Ti", "Ga", "Ga", "Ti", "Ti", "Ti", "Ti", "Ti", "Ti", "Ti", "Ti", "Ga", "Ga", "Ti", "Ti"], "cartesian_positions_angstrom": [[2.031, 3.045, -14.478], [-0.937, 7.127, -14.456], [-3.037, 5.315, -14.369], [-0.327, 1.828, -14.278], [-2.888, 7.136, -13.5], [0.065, 8.945, -12.356], [-3.04, 8.882, -12.404], [0.055, 3.604, -12.354], [1.506, 6.118, -12.424], [3.046, 3.547, -12.193], [-1.6, 6.196, -12.168], [-4.592, 7.995, -10.364], [1.523, 2.656, -10.348], [-1.543, 2.688, -10.377], [-1.531, 8.022, -10.355], [1.519, 7.968, -10.352], [0.018, 5.319, -10.354], [3.078, 3.558, -9.779], [-1.538, 6.217, -9.775], [-3.073, 8.883, -9.75], [0.006, 8.885, -9.76], [1.536, 6.211, -9.755], [-0.006, 3.551, -9.761], [3.076, 3.555, -7.878], [-1.539, 6.219, -7.875], [-3.074, 8.882, -7.857], [0.001, 8.883, -7.863], [1.538, 6.216, -7.86], [-0.0, 3.553, -7.864], [-0.002, 7.104, -7.261], [1.538, 4.44, -7.261], [-1.537, 9.772, -7.26], [-0.002, 1.778, -7.26], [-1.538, 4.443, -7.261], [-3.075, 7.105, -7.258], [-1.537, 9.77, -5.35], [-0.001, 1.778, -5.351], [0.0, 7.105, -5.351], [-3.074, 7.104, -5.349], [1.538, 4.44, -5.351], [-1.537, 4.443, -5.351], [0.0, 8.88, -4.728], [1.538, 0.89, -4.728], [1.539, 6.217, -4.729], [-1.537, 6.217, -4.727], [3.076, 3.554, -4.727], [-0.0, 3.553, -4.728], [0.0, 8.879, -2.832], [1.538, 0.888, -2.832], [1.538, 6.215, -2.832], [-1.538, 6.215, -2.832], [3.076, 3.552, -2.832], [0.0, 3.552, -2.832], [-3.076, 5.327, -2.209], [-1.538, 7.991, -2.209], [-1.538, 2.664, -2.209], [0.0, 5.327, -2.209], [0.0, 0.0, -2.209], [1.538, 2.664, -2.209], [-3.076, 5.327, -0.315], [-1.538, 7.991, -0.315], [-1.538, 2.664, -0.315], [0.0, 5.327, -0.315], [0.0, 0.0, -0.315], [1.538, 2.664, -0.315], [0.0, 8.879, 0.315], [1.538, 0.888, 0.315], [1.538, 6.215, 0.315], [-1.538, 6.215, 0.315], [3.076, 3.552, 0.315], [0.0, 3.552, 0.315], [0.0, 8.879, 2.203], [1.538, 0.888, 2.203], [1.538, 6.215, 2.203], [-1.538, 6.215, 2.203], [3.076, 3.552, 2.203], [0.0, 3.552, 2.203], [-1.538, 9.767, 2.826], [0.0, 1.776, 2.826], [0.0, 7.103, 2.826], [-3.076, 7.103, 2.826], [1.538, 4.44, 2.826], [-1.538, 4.44, 2.826], [-1.538, 9.766, 4.716], [-0.0, 1.775, 4.715], [-0.001, 7.103, 4.716], [-3.076, 7.102, 4.715], [1.537, 4.439, 4.716], [-1.539, 4.439, 4.716], [0.0, 8.879, 5.356], [1.537, 0.887, 5.355], [1.537, 6.214, 5.357], [-1.539, 6.214, 5.356], [3.075, 3.551, 5.356], [-0.001, 3.551, 5.356], [1.537, 0.884, 7.228], [3.076, 3.551, 7.228], [-1.54, 6.212, 7.229], [-0.003, 3.549, 7.229], [1.535, 6.214, 7.231], [0.001, 8.877, 7.23], [-1.537, 7.988, 7.858], [1.538, 2.661, 7.857], [-0.002, 5.325, 7.862], [3.072, 5.324, 7.864], [-3.078, 5.325, 7.867], [-0.0, -0.001, 7.865], [1.557, 2.646, 9.728], [-1.513, 8.011, 9.732], [-0.031, 5.32, 9.739], [-1.53, 2.684, 9.742], [-3.063, 5.307, 9.749], [4.597, 2.664, 9.742], [-0.004, 3.544, 10.402], [-1.538, 6.213, 10.408], [-3.054, 8.886, 10.405], [-0.003, 8.876, 10.414], [1.535, 6.222, 10.417], [3.082, 3.548, 10.421], [-3.061, 7.128, 11.766], [1.513, 4.45, 11.778], [0.069, 1.796, 11.917], [-0.035, 7.02, 11.967], [-1.483, 4.452, 12.191], [3.068, 1.804, 12.15], [3.009, 4.833, 13.872], [0.528, 8.735, 13.876], [-1.864, 7.574, 14.032], [0.704, 3.474, 14.063], [4.149, 2.826, 15.044], [1.682, 6.72, 15.042], [1.81, 1.532, 15.586], [-0.645, 5.439, 15.428], [1.804, 4.162, 16.418], [-0.526, 8.148, 16.357], [-0.565, 2.793, 16.432], [-2.903, 6.78, 16.335], [0.603, 0.8, 17.97], [-1.823, 4.729, 17.898], [2.978, 2.17, 17.99], [0.535, 6.114, 17.873], [0.63, 3.516, 18.905], [-1.739, 7.458, 18.694], [3.01, 4.788, 19.223], [0.593, 8.698, 19.51]]}, "structure_relaxed_in_r2scan": {"lattice_angstrom": [[4.614, 2.664, 0.0], [-4.614, 7.991, 0.0], [-0.174, -1.387, 34.835]], "species": ["Ti", "Ti", "Ga", "Ga", "C", "Ti", "Ti", "Ti", "Ti", "Ti", "Ti", "Si", "Si", "Si", "Si", "Si", "Si", "C", "C", "C", "C", "C", "C", "Si", "Si", "Si", "Si", "Si", "Si", "C", "C", "C", "C", "C", "C", "Si", "Si", "Si", "Si", "Si", "Si", "C", "C", "C", "C", "C", "C", "Si", "Si", "Si", "Si", "Si", "Si", "C", "C", "C", "C", "C", "C", "Si", "Si", "Si", "Si", "Si", "Si", "C", "C", "C", "C", "C", "C", "Si", "Si", "Si", "Si", "Si", "Si", "C", "C", "C", "C", "C", "C", "Si", "Si", "Si", "Si", "Si", "Si", "C", "C", "C", "C", "C", "C", "Si", "Si", "Si", "Si", "Si", "Si", "C", "C", "C", "C", "C", "C", "Si", "Si", "Si", "Si", "Si", "Si", "C", "C", "C", "C", "C", "C", "Ti", "Ti", "Ti", "Ti", "Ti", "Ti", "Ga", "Ga", "Ti", "Ti", "Ti", "Ti", "Ga", "Ga", "Ti", "Ti", "Ti", "Ti", "Ti", "Ti", "Ti", "Ti", "Ga", "Ga", "Ti", "Ti"], "cartesian_positions_angstrom": [[2.054, 3.064, -14.542], [-0.866, 6.93, -14.526], [-3.006, 5.252, -14.384], [-0.3, 1.796, -14.322], [-2.872, 7.088, -13.587], [0.07, 8.911, -12.376], [-2.998, 8.869, -12.518], [0.08, 3.619, -12.378], [1.464, 6.113, -12.398], [3.027, 3.541, -12.19], [-1.597, 6.226, -12.156], [-4.571, 7.994, -10.398], [1.515, 2.64, -10.372], [-1.548, 2.694, -10.403], [-1.547, 8.046, -10.384], [1.501, 7.963, -10.373], [0.016, 5.314, -10.366], [3.081, 3.553, -9.788], [-1.546, 6.219, -9.779], [-3.078, 8.885, -9.71], [-0.001, 8.889, -9.744], [1.534, 6.209, -9.737], [-0.008, 3.547, -9.747], [3.079, 3.553, -7.894], [-1.542, 6.22, -7.89], [-3.077, 8.882, -7.846], [-0.0, 8.884, -7.866], [1.537, 6.214, -7.861], [-0.003, 3.55, -7.867], [-0.004, 7.104, -7.251], [1.539, 4.436, -7.252], [-1.536, 9.774, -7.245], [-0.006, 1.777, -7.244], [-1.539, 4.445, -7.251], [-3.075, 7.102, -7.243], [-1.537, 9.771, -5.351], [-0.004, 1.777, -5.351], [-0.003, 7.104, -5.354], [-3.075, 7.102, -5.351], [1.539, 4.438, -5.355], [-1.539, 4.442, -5.354], [-0.001, 8.879, -4.719], [1.538, 0.889, -4.72], [1.537, 6.216, -4.722], [-1.538, 6.216, -4.718], [3.075, 3.553, -4.717], [-0.001, 3.553, -4.721], [0.0, 8.879, -2.832], [1.538, 0.888, -2.832], [1.538, 6.215, -2.832], [-1.538, 6.215, -2.832], [3.076, 3.552, -2.832], [0.0, 3.552, -2.832], [-3.076, 5.327, -2.209], [-1.538, 7.991, -2.209], [-1.538, 2.664, -2.209], [0.0, 5.327, -2.209], [0.0, 0.0, -2.209], [1.538, 2.664, -2.209], [-3.076, 5.327, -0.315], [-1.538, 7.991, -0.315], [-1.538, 2.664, -0.315], [0.0, 5.327, -0.315], [0.0, 0.0, -0.315], [1.538, 2.664, -0.315], [0.0, 8.879, 0.315], [1.538, 0.888, 0.315], [1.538, 6.215, 0.315], [-1.538, 6.215, 0.315], [3.076, 3.552, 0.315], [0.0, 3.552, 0.315], [0.0, 8.879, 2.203], [1.538, 0.888, 2.203], [1.538, 6.215, 2.203], [-1.538, 6.215, 2.203], [3.076, 3.552, 2.203], [0.0, 3.552, 2.203], [-1.538, 9.767, 2.826], [0.0, 1.776, 2.826], [0.0, 7.103, 2.826], [-3.076, 7.103, 2.826], [1.538, 4.44, 2.826], [-1.538, 4.44, 2.826], [-1.533, 9.76, 4.72], [0.005, 1.769, 4.719], [0.004, 7.096, 4.72], [-3.072, 7.096, 4.72], [1.543, 4.432, 4.72], [-1.533, 4.432, 4.72], [0.006, 8.87, 5.355], [1.543, 0.879, 5.354], [1.543, 6.207, 5.353], [-1.533, 6.207, 5.354], [3.083, 3.544, 5.353], [0.006, 3.543, 5.354], [1.548, 0.871, 7.241], [3.087, 3.537, 7.239], [-1.528, 6.199, 7.242], [0.01, 3.537, 7.241], [1.547, 6.201, 7.24], [0.011, 8.863, 7.242], [-1.527, 7.973, 7.861], [1.55, 2.649, 7.857], [0.013, 5.312, 7.862], [3.084, 5.311, 7.862], [-3.066, 5.312, 7.865], [0.011, -0.017, 7.865], [1.564, 2.632, 9.741], [-1.506, 7.978, 9.748], [0.001, 5.307, 9.75], [-1.513, 2.656, 9.75], [-3.058, 5.287, 9.756], [4.612, 2.642, 9.755], [0.011, 3.523, 10.375], [-1.52, 6.182, 10.388], [-3.055, 8.865, 10.382], [0.007, 8.848, 10.4], [1.557, 6.203, 10.406], [3.098, 3.528, 10.398], [-3.043, 7.1, 11.755], [1.545, 4.42, 11.753], [0.083, 1.773, 11.902], [-0.033, 7.015, 11.94], [-1.432, 4.444, 12.018], [3.061, 1.73, 11.986], [3.005, 5.058, 13.831], [0.36, 8.861, 13.842], [-1.988, 7.626, 14.001], [0.749, 3.656, 14.019], [4.032, 2.977, 14.991], [1.635, 6.913, 14.997], [1.704, 1.646, 15.558], [-0.683, 5.598, 15.427], [1.738, 4.314, 16.39], [-0.632, 8.283, 16.348], [-0.624, 2.958, 16.375], [-2.99, 6.916, 16.339], [0.491, 0.939, 17.915], [-1.899, 4.844, 17.856], [2.874, 2.268, 17.988], [0.45, 6.232, 17.875], [0.506, 3.615, 18.827], [-1.83, 7.585, 18.744], [2.862, 4.898, 19.193], [0.51, 8.871, 19.523]]}}, {"contact_face": "(0001)", "contact_strains_percent": [-6.3, -6.3], "area_angstrom2": 24.6, "formula": "C28Ga4Si27Ti17", "electron_barrier_eV": 0.63, "hole_barrier_eV": 2.51, "interface_energy_J_per_m2": -0.17, "rough_electron_barrier_at_the_opposite_face_eV": 0.83, "k_mesh": [6, 6, 1], "largest_force_eV_per_angstrom": 0.116, "relaxation_settled": true, "thickest_mixed_layer_angstrom": 1.1, "contact_atoms": 21, "contact_atoms_over_3.6_angstrom_from_the_semiconductors": 11, "structure_from_the_learned_potential": {"lattice_angstrom": [[4.614, 2.664, 0.0], [-4.614, 2.664, 0.0], [1.508, 0.893, 36.225]], "species": ["Ti", "Ti", "Ti", "Ga", "C", "Ti", "Ti", "Ti", "Si", "Si", "Si", "C", "C", "C", "Si", "Si", "Si", "C", "C", "C", "Si", "Si", "Si", "C", "C", "C", "Si", "Si", "Si", "C", "C", "C", "Si", "Si", "Si", "C", "C", "C", "Si", "Si", "Si", "C", "C", "C", "Si", "Si", "Si", "C", "C", "C", "Si", "Si", "Si", "C", "C", "C", "Si", "Si", "Si", "C", "C", "C", "Ti", "Ti", "Ti", "Ti", "Ti", "Ga", "Ti", "Ti", "Ga", "Ti", "Ga", "Ti", "Ti", "Ti"], "cartesian_positions_angstrom": [[2.228, 3.082, -14.85], [0.028, 4.534, -14.842], [-2.23, 3.049, -14.845], [0.009, 1.779, -14.626], [-1.534, 4.444, -13.439], [-1.463, 0.85, -12.297], [-0.068, 3.518, -12.294], [1.544, 0.973, -12.294], [1.533, 2.674, -10.354], [-4.604, 2.668, -10.353], [-1.541, 2.658, -10.353], [-3.073, 3.556, -9.763], [3.076, 3.551, -9.762], [-0.004, 3.555, -9.762], [-3.074, 3.555, -7.865], [-0.002, 3.554, -7.865], [3.077, 3.554, -7.864], [-3.077, 1.777, -7.26], [0.001, 1.778, -7.258], [-1.538, 4.443, -7.257], [0.001, 1.778, -5.349], [1.538, 4.441, -5.35], [-1.537, 4.442, -5.35], [1.539, 0.889, -4.727], [-1.537, 0.89, -4.727], [0.0, 3.553, -4.727], [1.538, 0.888, -2.832], [-1.538, 0.888, -2.832], [0.0, 3.552, -2.832], [-1.538, 2.664, -2.209], [0.0, 0.0, -2.209], [1.538, 2.664, -2.209], [-1.538, 2.664, -0.315], [0.0, 0.0, -0.315], [1.538, 2.664, -0.315], [1.538, 0.888, 0.315], [-1.538, 0.888, 0.315], [0.0, 3.552, 0.315], [1.538, 0.888, 2.203], [-1.538, 0.888, 2.203], [0.0, 3.552, 2.203], [0.0, 1.776, 2.826], [1.538, 4.44, 2.826], [-1.538, 4.44, 2.826], [-0.0, 1.776, 4.715], [1.538, 4.439, 4.716], [-1.538, 4.439, 4.716], [1.537, 0.887, 5.355], [-1.538, 0.887, 5.356], [0.0, 3.551, 5.356], [1.537, 0.885, 7.227], [-1.538, 0.885, 7.228], [-0.001, 3.55, 7.227], [-1.539, 2.661, 7.86], [1.537, 2.661, 7.86], [-0.0, -0.002, 7.864], [-1.536, 2.661, 9.733], [1.539, 2.661, 9.733], [-4.612, 2.662, 9.739], [1.536, 0.886, 10.41], [0.002, 3.551, 10.411], [3.079, 3.547, 10.41], [-0.023, 1.822, 11.954], [-1.566, 4.393, 11.947], [-3.02, 1.768, 11.946], [4.626, 2.654, 14.06], [1.549, 2.652, 14.271], [-1.543, 2.668, 14.123], [-3.097, 2.663, 16.484], [-0.767, 1.327, 16.47], [1.517, 2.675, 16.849], [-0.796, 4.021, 16.473], [-1.553, 2.676, 18.992], [0.755, 1.357, 19.036], [0.764, 4.0, 19.036], [3.05, 2.671, 19.03]]}, "structure_relaxed_in_r2scan": {"lattice_angstrom": [[4.614, 2.664, 0.0], [-4.614, 2.664, 0.0], [1.513, 0.89, 36.209]], "species": ["Ti", "Ti", "Ti", "Ga", "C", "Ti", "Ti", "Ti", "Si", "Si", "Si", "C", "C", "C", "Si", "Si", "Si", "C", "C", "C", "Si", "Si", "Si", "C", "C", "C", "Si", "Si", "Si", "C", "C", "C", "Si", "Si", "Si", "C", "C", "C", "Si", "Si", "Si", "C", "C", "C", "Si", "Si", "Si", "C", "C", "C", "Si", "Si", "Si", "C", "C", "C", "Si", "Si", "Si", "C", "C", "C", "Ti", "Ti", "Ti", "Ti", "Ti", "Ga", "Ti", "Ti", "Ga", "Ti", "Ga", "Ti", "Ti", "Ti"], "cartesian_positions_angstrom": [[2.218, 3.078, -14.878], [0.036, 4.537, -14.859], [-2.232, 3.026, -14.86], [0.008, 1.776, -14.636], [-1.534, 4.438, -13.454], [-1.495, 0.862, -12.322], [-0.042, 3.532, -12.309], [1.542, 0.942, -12.312], [1.531, 2.678, -10.372], [-4.6, 2.668, -10.373], [-1.544, 2.65, -10.372], [-3.071, 3.558, -9.752], [3.078, 3.547, -9.749], [-0.006, 3.555, -9.753], [-3.073, 3.556, -7.869], [-0.002, 3.553, -7.869], [3.078, 3.551, -7.867], [-3.075, 1.777, -7.252], [0.002, 1.777, -7.248], [-1.537, 4.44, -7.245], [-0.0, 1.776, -5.351], [1.538, 4.44, -5.353], [-1.538, 4.44, -5.349], [1.538, 0.888, -4.721], [-1.538, 0.889, -4.721], [0.001, 3.552, -4.721], [1.538, 0.888, -2.832], [-1.538, 0.888, -2.832], [0.0, 3.552, -2.832], [-1.538, 2.664, -2.209], [0.0, 0.0, -2.209], [1.538, 2.664, -2.209], [-1.538, 2.664, -0.315], [0.0, 0.0, -0.315], [1.538, 2.664, -0.315], [1.538, 0.888, 0.315], [-1.538, 0.888, 0.315], [0.0, 3.552, 0.315], [1.538, 0.888, 2.203], [-1.538, 0.888, 2.203], [0.0, 3.552, 2.203], [0.0, 1.776, 2.826], [1.538, 4.44, 2.826], [-1.538, 4.44, 2.826], [-0.001, 1.776, 4.72], [1.537, 4.44, 4.72], [-1.538, 4.439, 4.72], [1.537, 0.888, 5.355], [-1.539, 0.887, 5.355], [-0.0, 3.552, 5.355], [1.537, 0.888, 7.242], [-1.538, 0.889, 7.241], [-0.001, 3.553, 7.241], [-1.539, 2.665, 7.863], [1.537, 2.665, 7.864], [-0.001, 0.001, 7.867], [-1.539, 2.665, 9.75], [1.536, 2.665, 9.751], [-4.615, 2.666, 9.755], [1.534, 0.889, 10.401], [-0.001, 3.554, 10.402], [3.076, 3.552, 10.402], [-0.035, 1.818, 11.932], [-1.558, 4.393, 11.925], [-3.025, 1.787, 11.927], [4.617, 2.654, 14.061], [1.56, 2.668, 14.186], [-1.539, 2.67, 14.124], [-3.073, 2.662, 16.517], [-0.779, 1.336, 16.509], [1.519, 2.671, 16.78], [-0.789, 4.011, 16.531], [-1.555, 2.664, 18.938], [0.758, 1.36, 18.994], [0.769, 3.985, 19.006], [3.015, 2.653, 19.012]]}}], "notes_on_the_results": {"notes": ["a negative interface energy may mean that the two crystals gain by reacting, or may come from where a free chemical potential was put in its range. The barrier is that of the arrangements found, and another search could give a different one", "the search could add or remove atoms at the chemical potentials given, as if from a reservoir, and the interface energy includes what that gained; had the two crystals been their only source, with pure elements left over, the same cells would give 0.63 J/m², or less if those elements reacted in turn"]}, "run_times": ["structure search with the learned potential PET-MAD, 2 runs (76 to 145 atoms): 475 to 765 s each on 16 vCPUs (AMD EPYC).", "r²SCAN relaxation in our DFT code, 2 runs (76 to 145 atoms): 171 to 407 s each on 16 vCPUs (Intel Xeon).", "r²SCAN single point in our DFT code (145 atoms): 804 s on 16 vCPUs (Intel Xeon).", "r²SCAN single point in our DFT code (76 atoms): 45 s on 16 vCPUs (AMD EPYC)."]}